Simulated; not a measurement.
{"series": "the step X–H + H₂O → X–OH + H₂ (X is the site's own atom), at the dangling bonds in a stack of SiO₂ on Si(001) (model 3)", "what_changes": "the site", "about": "These values are gathered from the members' own records, and the series may have further members that aren't given here. A pair of members is compared in the methods that have both. The methods disagree on it if two put it in opposite orders, each by more than any stated margin, and it's otherwise too close to tell if one is within that margin. Signs are counted likewise. A percentage is null where the mean size is within the margin. Agreement between methods doesn't show that they're right.", "quantities": [{"quantity": "the barrier from the start, in eV", "methods_and_checks": ["Plane-wave PAW DFT, with waves that fade out about a cutoff of 510 eV and end at 561, the one k-point (¼, ¼, ¼) and 0.01 eV of Gaussian smearing. A learned potential proposed each route, and r²SCAN and HSE06 each relaxed its ends and its elastic band, unless a member's note says otherwise. The other hybrids are single points on HSE06's path, and the other functionals on r²SCAN's. Each member has its own lowest route, so the partner atoms can differ, as well as what the series changes. A route has a start and an end. Each is this route's own local minimum, with the reactants or the products side by side, and their lowest form can lie well under it. Against 10 measured activation energies of H₂'s reaction with dangling bonds and of the H's loss, with zero-point terms, HSE06 was 0.35 eV off on average (16% of their size). That missed our marks, but beat predicting no change between like cases. The others' mean misses were: HISS 0.36 eV (17%), r²SCAN 0.39 eV (18%). At the Si and Ge of a channel, its barriers counted from H₂ in the gas were on average 0.33 eV too low (21%), and its energies to free an H atom 0.48 eV too high (18%). Some of the measured barriers count from H₂ dissolved in the oxide, which could move that first error by 0.1 eV (6%) either way. Those are all in Si, SiGe, SiC or SiO₂, and no other material's, passivant's or step's energy was checked. On SiO₂ on Si(001) (model 3): The disorder of so small a cell leaves a built-in field of about 0.5 V/nm in the film, in HSE06, which shifts its levels with depth."], "members": [{"member": "a dangling bond on Si, backed by three O, at H113, 3.6 Å into the amorphous SiO₂ from interface 2, Si(001) under SiO₂", "note": "In HSE06 the program warned that an end may lie above its minimum, which would make the barrier from it too low.", "HSE06": 1.55, "HISS": 1.7, "r²SCAN": 1.51, "r²SCAN+rVV10": 1.5, "RPBE": 1.41}, {"member": "a dangling bond on Si, backed by three Si (a centre of the Pb family), at H106, 0.9 Å into the Si from interface 1, Si(001) under SiO₂", "note": "In r²SCAN another route's start, with the reactants placed otherwise, lies 0.31 eV under this one's, so the barrier from there is that much higher.", "HSE06": 1.29, "HISS": 1.47, "r²SCAN": 1.27, "r²SCAN+rVV10": 1.27, "RPBE": 1.11}], "agreement": {"margin": 0.05, "all methods": {"on_each_member's_sign": {"agree": 2, "disagree": 0}, "on_each_pair's_order": {"agree": 1, "disagree": 0}}, "HISS against HSE06": {"on_each_member's_sign": {"agree": 2, "disagree": 0}, "on_each_pair's_order": {"agree": 1, "disagree": 0}, "mean_difference": 0.165, "mean_absolute_difference_as_percent_of_the_mean_size": 11.6, "mean_absolute_difference_in_changes_between_members_as_percent_of_their_mean_size": 11.5}, "r²SCAN against HSE06": {"on_each_member's_sign": {"agree": 2, "disagree": 0}, "on_each_pair's_order": {"agree": 1, "disagree": 0}, "mean_difference": -0.03, "mean_absolute_difference_as_percent_of_the_mean_size": 2.1, "mean_absolute_difference_in_changes_between_members_as_percent_of_their_mean_size": 7.7}, "r²SCAN+rVV10 against HSE06": {"on_each_member's_sign": {"agree": 2, "disagree": 0}, "on_each_pair's_order": {"agree": 1, "disagree": 0}, "mean_difference": -0.035, "mean_absolute_difference_as_percent_of_the_mean_size": 2.5, "mean_absolute_difference_in_changes_between_members_as_percent_of_their_mean_size": 11.5}, "RPBE against HSE06": {"on_each_member's_sign": {"agree": 2, "disagree": 0}, "on_each_pair's_order": {"agree": 1, "disagree": 0}, "mean_difference": -0.16, "mean_absolute_difference_as_percent_of_the_mean_size": 11.3, "mean_absolute_difference_in_changes_between_members_as_percent_of_their_mean_size": 15.4}}}, {"quantity": "the reverse barrier, in eV", "methods_and_checks": ["Plane-wave PAW DFT, with waves that fade out about a cutoff of 510 eV and end at 561, the one k-point (¼, ¼, ¼) and 0.01 eV of Gaussian smearing. A learned potential proposed each route, and r²SCAN and HSE06 each relaxed its ends and its elastic band, unless a member's note says otherwise. The other hybrids are single points on HSE06's path, and the other functionals on r²SCAN's. Each member has its own lowest route, so the partner atoms can differ, as well as what the series changes. A route has a start and an end. Each is this route's own local minimum, with the reactants or the products side by side, and their lowest form can lie well under it. Against 10 measured activation energies of H₂'s reaction with dangling bonds and of the H's loss, with zero-point terms, HSE06 was 0.35 eV off on average (16% of their size). That missed our marks, but beat predicting no change between like cases. The others' mean misses were: HISS 0.36 eV (17%), r²SCAN 0.39 eV (18%). At the Si and Ge of a channel, its barriers counted from H₂ in the gas were on average 0.33 eV too low (21%), and its energies to free an H atom 0.48 eV too high (18%). Some of the measured barriers count from H₂ dissolved in the oxide, which could move that first error by 0.1 eV (6%) either way. Those are all in Si, SiGe, SiC or SiO₂, and no other material's, passivant's or step's energy was checked. On SiO₂ on Si(001) (model 3): The disorder of so small a cell leaves a built-in field of about 0.5 V/nm in the film, in HSE06, which shifts its levels with depth."], "members": [{"member": "a dangling bond on Si, backed by three O, at H113, 3.6 Å into the amorphous SiO₂ from interface 2, Si(001) under SiO₂", "note": "In HSE06 the program warned that an end may lie above its minimum, which would make the barrier from it too low.", "HSE06": 2.17, "HISS": 2.34, "r²SCAN": 2.2, "r²SCAN+rVV10": 2.19, "RPBE": 2.08}, {"member": "a dangling bond on Si, backed by three Si (a centre of the Pb family), at H106, 0.9 Å into the Si from interface 1, Si(001) under SiO₂", "note": "In r²SCAN another route's start, with the reactants placed otherwise, lies 0.31 eV under this one's, so the barrier from there is that much higher.", "HSE06": 1.76, "HISS": 1.94, "r²SCAN": 1.79, "r²SCAN+rVV10": 1.78, "RPBE": 1.69}], "agreement": {"margin": 0.05, "all methods": {"on_each_member's_sign": {"agree": 2, "disagree": 0}, "on_each_pair's_order": {"agree": 1, "disagree": 0}}, "HISS against HSE06": {"on_each_member's_sign": {"agree": 2, "disagree": 0}, "on_each_pair's_order": {"agree": 1, "disagree": 0}, "mean_difference": 0.175, "mean_absolute_difference_as_percent_of_the_mean_size": 8.9, "mean_absolute_difference_in_changes_between_members_as_percent_of_their_mean_size": 2.4}, "r²SCAN against HSE06": {"on_each_member's_sign": {"agree": 2, "disagree": 0}, "on_each_pair's_order": {"agree": 1, "disagree": 0}, "mean_difference": 0.03, "mean_absolute_difference_as_percent_of_the_mean_size": 1.5, "mean_absolute_difference_in_changes_between_members_as_percent_of_their_mean_size": 0.0}, "r²SCAN+rVV10 against HSE06": {"on_each_member's_sign": {"agree": 2, "disagree": 0}, "on_each_pair's_order": {"agree": 1, "disagree": 0}, "mean_difference": 0.02, "mean_absolute_difference_as_percent_of_the_mean_size": 1.0, "mean_absolute_difference_in_changes_between_members_as_percent_of_their_mean_size": 0.0}, "RPBE against HSE06": {"on_each_member's_sign": {"agree": 2, "disagree": 0}, "on_each_pair's_order": {"agree": 1, "disagree": 0}, "mean_difference": -0.08, "mean_absolute_difference_as_percent_of_the_mean_size": 4.1, "mean_absolute_difference_in_changes_between_members_as_percent_of_their_mean_size": 4.9}}}, {"quantity": "the reaction energy, in eV", "methods_and_checks": ["Plane-wave PAW DFT, with waves that fade out about a cutoff of 510 eV and end at 561, the one k-point (¼, ¼, ¼) and 0.01 eV of Gaussian smearing. A learned potential proposed each route, and r²SCAN and HSE06 each relaxed its ends and its elastic band, unless a member's note says otherwise. The other hybrids are single points on HSE06's path, and the other functionals on r²SCAN's. Each member has its own lowest route, so the partner atoms can differ, as well as what the series changes. A route has a start and an end. Each is this route's own local minimum, with the reactants or the products side by side, and their lowest form can lie well under it. Against 10 measured activation energies of H₂'s reaction with dangling bonds and of the H's loss, with zero-point terms, HSE06 was 0.35 eV off on average (16% of their size). That missed our marks, but beat predicting no change between like cases. The others' mean misses were: HISS 0.36 eV (17%), r²SCAN 0.39 eV (18%). At the Si and Ge of a channel, its barriers counted from H₂ in the gas were on average 0.33 eV too low (21%), and its energies to free an H atom 0.48 eV too high (18%). Some of the measured barriers count from H₂ dissolved in the oxide, which could move that first error by 0.1 eV (6%) either way. Those are all in Si, SiGe, SiC or SiO₂, and no other material's, passivant's or step's energy was checked. On SiO₂ on Si(001) (model 3): The disorder of so small a cell leaves a built-in field of about 0.5 V/nm in the film, in HSE06, which shifts its levels with depth."], "members": [{"member": "a dangling bond on Si, backed by three O, at H113, 3.6 Å into the amorphous SiO₂ from interface 2, Si(001) under SiO₂", "note": "In HSE06 the program warned that an end may lie above its minimum, which would make the barrier from it too low.", "HSE06": -0.61, "HISS": -0.64, "r²SCAN": -0.68, "r²SCAN+rVV10": -0.68, "RPBE": -0.66}, {"member": "a dangling bond on Si, backed by three Si (a centre of the Pb family), at H106, 0.9 Å into the Si from interface 1, Si(001) under SiO₂", "note": "In r²SCAN another route's start, with the reactants placed otherwise, lies 0.31 eV under this one's, so the barrier from there is that much higher.", "HSE06": -0.47, "HISS": -0.47, "r²SCAN": -0.52, "r²SCAN+rVV10": -0.51, "RPBE": -0.58}], "agreement": {"margin": 0.05, "all methods": {"on_each_member's_sign": {"agree": 2, "disagree": 0}, "on_each_pair's_order": {"agree": 1, "disagree": 0}}, "HISS against HSE06": {"on_each_member's_sign": {"agree": 2, "disagree": 0}, "on_each_pair's_order": {"agree": 1, "disagree": 0}, "mean_difference": -0.015, "mean_absolute_difference_as_percent_of_the_mean_size": 2.8, "mean_absolute_difference_in_changes_between_members_as_percent_of_their_mean_size": 21.4}, "r²SCAN against HSE06": {"on_each_member's_sign": {"agree": 2, "disagree": 0}, "on_each_pair's_order": {"agree": 1, "disagree": 0}, "mean_difference": -0.06, "mean_absolute_difference_as_percent_of_the_mean_size": 11.1, "mean_absolute_difference_in_changes_between_members_as_percent_of_their_mean_size": 14.3}, "r²SCAN+rVV10 against HSE06": {"on_each_member's_sign": {"agree": 2, "disagree": 0}, "on_each_pair's_order": {"agree": 1, "disagree": 0}, "mean_difference": -0.055, "mean_absolute_difference_as_percent_of_the_mean_size": 10.2, "mean_absolute_difference_in_changes_between_members_as_percent_of_their_mean_size": 21.4}, "RPBE against HSE06": {"on_each_member's_sign": {"agree": 2, "disagree": 0}, "on_each_pair's_order": {"agree": 1, "disagree": 0}, "mean_difference": -0.08, "mean_absolute_difference_as_percent_of_the_mean_size": 14.8, "mean_absolute_difference_in_changes_between_members_as_percent_of_their_mean_size": 42.9}}}, {"quantity": "the top's height over the separated reactants, with the site neutral, any molecule in the gas and any carrier at the band edge of Si, in eV", "methods_and_checks": ["Plane-wave PAW DFT, with waves that fade out about a cutoff of 510 eV and end at 561, the one k-point (¼, ¼, ¼) and 0.01 eV of Gaussian smearing. A learned potential proposed each route, and r²SCAN and HSE06 each relaxed its ends and its elastic band, unless a member's note says otherwise. The other hybrids are single points on HSE06's path, and the other functionals on r²SCAN's. Each member has its own lowest route, so the partner atoms can differ, as well as what the series changes. A route has a start and an end. Each is this route's own local minimum, with the reactants or the products side by side, and their lowest form can lie well under it. Against 10 measured activation energies of H₂'s reaction with dangling bonds and of the H's loss, with zero-point terms, HSE06 was 0.35 eV off on average (16% of their size). That missed our marks, but beat predicting no change between like cases. The others' mean misses were: HISS 0.36 eV (17%), r²SCAN 0.39 eV (18%). At the Si and Ge of a channel, its barriers counted from H₂ in the gas were on average 0.33 eV too low (21%), and its energies to free an H atom 0.48 eV too high (18%). Some of the measured barriers count from H₂ dissolved in the oxide, which could move that first error by 0.1 eV (6%) either way. Those are all in Si, SiGe, SiC or SiO₂, and no other material's, passivant's or step's energy was checked. On SiO₂ on Si(001) (model 3): The disorder of so small a cell leaves a built-in field of about 0.5 V/nm in the film, in HSE06, which shifts its levels with depth."], "members": [{"member": "a dangling bond on Si, backed by three O, at H113, 3.6 Å into the amorphous SiO₂ from interface 2, Si(001) under SiO₂", "note": "In HSE06 the program warned that an end may lie above its minimum, which would make the barrier from it too low.", "HSE06": 1.44, "HISS": 1.52, "r²SCAN": 1.22, "r²SCAN+rVV10": 1.03, "RPBE": 1.68}, {"member": "a dangling bond on Si, backed by three Si (a centre of the Pb family), at H106, 0.9 Å into the Si from interface 1, Si(001) under SiO₂", "note": "In r²SCAN another route's start, with the reactants placed otherwise, lies 0.31 eV under this one's, so the barrier from there is that much higher.", "HSE06": 1.57, "HISS": 1.68, "r²SCAN": 1.31, "r²SCAN+rVV10": 1.1, "RPBE": 1.85}], "agreement": {"margin": 0.05, "all methods": {"on_each_member's_sign": {"agree": 2, "disagree": 0}, "on_each_pair's_order": {"agree": 1, "disagree": 0}}, "HISS against HSE06": {"on_each_member's_sign": {"agree": 2, "disagree": 0}, "on_each_pair's_order": {"agree": 1, "disagree": 0}, "mean_difference": 0.095, "mean_absolute_difference_as_percent_of_the_mean_size": 6.3, "mean_absolute_difference_in_changes_between_members_as_percent_of_their_mean_size": 23.1}, "r²SCAN against HSE06": {"on_each_member's_sign": {"agree": 2, "disagree": 0}, "on_each_pair's_order": {"agree": 1, "disagree": 0}, "mean_difference": -0.24, "mean_absolute_difference_as_percent_of_the_mean_size": 15.9, "mean_absolute_difference_in_changes_between_members_as_percent_of_their_mean_size": 30.8}, "r²SCAN+rVV10 against HSE06": {"on_each_member's_sign": {"agree": 2, "disagree": 0}, "on_each_pair's_order": {"agree": 1, "disagree": 0}, "mean_difference": -0.44, "mean_absolute_difference_as_percent_of_the_mean_size": 29.2, "mean_absolute_difference_in_changes_between_members_as_percent_of_their_mean_size": 46.2}, "RPBE against HSE06": {"on_each_member's_sign": {"agree": 2, "disagree": 0}, "on_each_pair's_order": {"agree": 1, "disagree": 0}, "mean_difference": 0.26, "mean_absolute_difference_as_percent_of_the_mean_size": 17.3, "mean_absolute_difference_in_changes_between_members_as_percent_of_their_mean_size": 30.8}}}]}